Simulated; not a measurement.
{"formula": "Ti3RuSe6", "space_group": "R-3", "property": "Bader charges", "method": {"name": "r²SCAN, with Bader's analysis of the density", "program": "our DFT code", "known_error": "In our tests on over 100 crystals, our DFT code's and VASP's mean charges of an element differed by 0.01 e in the median, and by about 0.3 e at most, in perchlorates, where our DFT code's match a calculation with all the electrons."}, "notes": ["A Bader charge is not an oxidation state: in a salt it's usually smaller, and in an alloy it also counts how the atoms share the space.", "Our own script averages the atoms' charges, and gives any maximum of the density on a bond between two like atoms of a non-metal or metalloid to those atoms.", "Electrons between the atoms, as in an electride, count as an atom's unless the density has a maximum there."], "caution": "The crystal's structure or ground state is in some doubt; see the notes after the results.", "structure": {"cell": {"a": 6.182, "c": 17.818}, "sites": [["Ti", "3a", 0, 0, 0], ["Ti", "6c", 0, 0, 0.3328], ["Ru", "3b", 0, 0, 0.5], ["Se", "18f", 0.001, 0.3349, 0.5804]], "relaxed_in": "r²SCAN", "starting_structure": "a calculated one from the Alexandria database"}, "values": {"mean_charges_e": {"Ti": 1.62, "Ru": 0.4, "Se": -0.88}, "mean_basin_volumes_Å3": {"Ti": 9.8, "Ru": 15.4, "Se": 25.3}}, "ground_state": {"method": "r²SCAN", "program": "our DFT code", "energy_above_hull_meV_per_atom": 34, "magnetic_order": "ferromagnetic", "kind_of_order_is_decided_in_this_method": false}, "notes_on_the_results": {"notes": ["The remaining notes are on the crystal's structure and ground state.", "The magnetic order is undecided, since the lowest states are too close to rank with confidence. DFT often gives a metal weak moments that the real one lacks, so this one's may not be real."]}, "run_times": {"this_property": ["Our DFT code, r²SCAN single point with Bader charges (10 atoms, 448 k-points, spin-polarised): 65 s on 16 vCPUs (Intel Xeon)."]}}